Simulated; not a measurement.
{"formula": "Cs3AlH6", "space_group": "Fm-3m", "property": "spin–orbit splittings at the band edges", "method": {"name": "r²SCAN with spin–orbit coupling", "program": "dft", "known_error": "In our tests on 11 semiconductors with no atom heavier than tellurium, r²SCAN's split-off energies were typically 5% under the measured ones (in Carrier and Wei, arXiv:cond-mat/0403409), while its gaps are usually too narrow, and its spin splittings have had only one test against measurement (Sakano et al., arXiv:1205.3005)."}, "notes": ["The bands, and so the gap, were made self-consistent with spin–orbit coupling, with no atom moved.", "The crystal has an inversion, which with time reversal keeps every level twofold, so no band's spins are split.", "The remaining notes are on the crystal's structure and ground state.", "The gap in r²SCAN is typically 20 to 30% too narrow, by our tests."], "caution": "The crystal's structure or ground state is in some doubt; see the notes after the results.", "values": {"r²SCAN_gap_without_the_coupling_eV": 2.9, "r²SCAN_gap_with_the_coupling_eV": 2.88, "valence_top_at": "L", "conduction_bottom_at": "X", "valence_spin_splitting_meV": 0, "valence_spin_splitting_coefficient_α_eV_Å": 0, "conduction_spin_splitting_meV": 0, "conduction_spin_splitting_coefficient_α_eV_Å": 0}, "structure": {"cell": {"a": 9.201}, "sites": [["Cs", "4a", 0, 0, 0], ["Cs", "8c", 0.25, 0.25, 0.25], ["Al", "4b", 0.5, 0.5, 0.5], ["H", "24e", 0.3075, 0, 0]], "relaxed_in": "r²SCAN", "starting_structure": "a calculated one from the Alexandria database"}, "ground_state": {"method": "r²SCAN", "program": "dft", "energy_above_hull_meV_per_atom": 9, "magnetic_order": "none"}, "notes_on_the_results": {"notes": ["Without the coupling, neither edge is a threefold level that lies clear of the other bands, so no split-off energy is given.", "The remaining notes are on the crystal's structure and ground state.", "Learned potentials relaxed some other structures of this formula and put them higher, and DFT didn't calculate them, so one may still be lower."]}, "run_times": {"this_property": ["r²SCAN+SOC single point with band energies (10 atoms, 4×4×4 k-mesh, with a search for the band edges over many further k-points): 9 s on 16 vCPUs (Intel Xeon)."]}}